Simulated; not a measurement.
{"formula": "Na4Zr2Si3O12", "space_group": "R-3c", "property": "orbital make-up of the electronic states", "method": {"name": "r²SCAN, with Löwdin's projections of the states", "program": "our DFT code", "known_error": "In our tests on 61 crystals, our DFT code and VASP agreed within 0.05 eV on a centre and 1 point on a share nine times in ten, but another choice of orbitals often changes a share by 10 to 60% of itself, and typically moves a centre by 0.1 eV, or by 0.3 for an early metal's d and 0.7 for a metal's p."}, "notes": ["Our DFT code projects the states on free atoms' orbitals, made orthogonal by Löwdin's method, and our own script averages over energy, so counts and shares are approximate.", "A shell's centre is the mean energy of the middle 80% of its filled states, over all its element's atoms, and its marks are the means around their 10% and 90% points. Its count includes its share of the bonds, so a formally empty shell has one too.", "What a shell has below the lowest energy that is counted, as in the 2s bands of N, O and F, is left out, so its count can be short.", "Energies are from the valence-band top, and states are counted down to −12 eV. A shell may have gaps between its marks, so its centre is a mean and needn't be a level. Weight in a distant band can pull a mark far out, and the centre too.", "The shares of the highest filled and the lowest empty state are means over any states that are degenerate with them. Those within 0.3 eV can differ, since a flatter band nearby can outweigh that state.", "The rest of the states lies in shells that aren't named, such as most elements' outer s, or in no orbital, as between the atoms. At the lowest empty state it is so large that the named shells are a poor description. Most metals' empty p shells aren't projected on, so their neighbours' counts and shares take in part of that weight.", "The remaining notes are on the crystal's structure and ground state.", "A measured crystal that otherwise matches it is reported with a distortion to a lower symmetry, which the calculated one lacks.", "The gap in r²SCAN is typically 20 to 30% too narrow, by our tests."], "structure": {"cell": {"a": 9.225, "c": 21.987}, "sites": [["Na", "6b", 0, 0, 0], ["Na", "18e", 0.3675, 0, 0.25], ["Zr", "12c", 0, 0, 0.146], ["Si", "18e", 0.7022, 0, 0.25], ["O", "36f", 0.012, 0.2003, 0.6902], ["O", "36f", 0.0176, 0.1844, 0.417]], "relaxed_in": "r²SCAN", "starting_structure": "a measured one from the Crystallography Open Database"}, "values": {"filled_shells": {"Zr 4d": {"electrons_per_atom": 1.8, "centre_eV": -3.39, "lower_mark_eV": -5.5, "upper_mark_eV": -1.2}, "Si 3p": {"electrons_per_atom": 0.9, "centre_eV": -3.8, "lower_mark_eV": -4.6, "upper_mark_eV": -2.0}, "O 2p": {"electrons_per_atom": 5.1, "centre_eV": -2.23, "lower_mark_eV": -4.8, "upper_mark_eV": -0.5}}, "shares_within_0.3_eV_of_the_valence_band_top_percent": {"O 2p": 98, "the rest": 1}, "shares_within_0.3_eV_of_the_conduction_band_bottom_percent": {"Zr 4d": 74, "O 2p": 8, "Si 3p": 2, "the rest": 16}, "shares_of_the_highest_filled_state_percent": {"O 2p": 99, "the rest": 1}, "shares_of_the_lowest_empty_state_percent": {"Zr 4d": 3, "O 2p": 1, "the rest": 96}}, "ground_state": {"method": "r²SCAN", "program": "our DFT code", "energy_above_hull_meV_per_atom": 2, "magnetic_order": "none"}, "notes_on_the_results": {"notes": ["The remaining notes are on the crystal's structure and ground state.", "The crystal's relaxation began in space group R3c with 42 atoms in the primitive cell, and ended within 0.03 Å of the higher symmetry of space group R-3c."]}, "run_times": {"this_property": ["Our DFT code, r²SCAN single point with density of states (42 atoms, 4×4×4 k-mesh, 8×8×8 k-mesh for the density of states): 2.1 min on 16 vCPUs (AMD EPYC)."]}}